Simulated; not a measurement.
{"formula": "SrPd3Al5", "space_group": "Cmcm", "property": "optical response and colour of a metal", "method": {"name": "r²SCAN", "program": "dft", "known_error": "In our tests on 21 metals, its reflectance near 633 nm missed the measured one by 4 percentage points in the median, but by 19 to 28 in copper, TiN and AuAl₂, and in an earlier test by 38 in VN."}, "notes": ["The spectrum is that of independent particles, without local fields or spin–orbit coupling. The free electrons' damping isn't calculated, but taken as 0.1 eV. The transitions between bands are smeared by 0.1 eV, and their lifetimes, which would smooth peaks and dips, are left out.", "A reflectance is a flat surface's at normal incidence, and the colour is that of its mirror reflection in daylight. They and ε are means over polarisations. The film is free-standing and has that mean ε, and the sunlight is AM1.5G. The sphere is far smaller than the wavelength, and a value for a range is a mean over photon energy. The dip is the lowest clear local minimum from 390 to 750 nm, and its place is only rough.", "The lowest plasmon is taken as the first energy at which ε₁ rises through zero with an ε₂ under 2, or under 5 if that zero is sharp. The strongest peak of energy loss can lie far higher. Over 8 eV ε₁ often grazes zero, so the plasmon can be many eV wide, and another zero could have counted. Its energy hasn't been tested against measurement."], "structure": {"cell": {"a": 4.138, "b": 12.869, "c": 12.722}, "sites": [["Sr", "4c", 0, 0.1598, 0.25], ["Pd", "4c", 0, 0.8748, 0.25], ["Pd", "8f", 0, 0.3925, 0.5405], ["Al", "4a", 0, 0, 0], ["Al", "8f", 0, 0.2011, 0.5594], ["Al", "8f", 0, 0.4374, 0.1485]], "relaxed_in": "r²SCAN", "starting_structure": "a calculated one from the Alexandria database"}, "values": {"unscreened_plasma_energy_of_free_electrons_eV": 4.4, "least_unscreened_plasma_energy_over_polarisations_eV": 2.79, "polarisation_of_plasmon_and_onset": "along a", "lowest_plasmon_eV": 14.3, "interband_onset_eV": null, "reflectance_percent": {"450 nm": 41, "550 nm": 58, "633 nm": 71, "650 nm": 72}, "permittivity_at_633_nm": {"ε1": -11, "ε2": 11}, "dip_in_reflectance": {"wavelength_nm": 460, "reflectance_percent": 40}, "interband_ε2": {"0.5 eV": 88, "0.75 eV": 52, "1 eV": 34, "1.25 eV": 29, "1.5 eV": 21, "2 eV": 9.9, "3 eV": 9.9, "5 eV": 4.7}, "plasmonic_quality_−ε1/ε2_at_633_nm": 1.0, "colour_CIELAB": {"L*": 81, "a*": 6, "b*": 18, "C*": 19}, "sunlight_absorbed_by_an_opaque_piece_percent": 34, "daylight_through_a_10_nm_film_percent": 42, "width_of_hyperbolic_range_eV": 0.0, "absorption_of_a_small_sphere_in_water_um2_per_um3": {"400 to 700 nm": 26, "700 to 1350 nm": 3.9}, "mean_interband_ε2_from_800_to_2500_nm": 40}, "ground_state": {"method": "r²SCAN", "program": "dft", "energy_above_hull_meV_per_atom": 29, "magnetic_order": "none"}, "notes_on_the_results": {"notes": ["The free electrons' plasma energy is 4.40 eV (5.6 along a, 2.8 along b and 4.4 along c). The plasmon is given for light polarised along a, where the crystal conducts best. That polarisation's ε₁ first rises through zero at 2.53 eV, but with an ε₂ of 5.5 that is too damped to count as a plasmon. The lowest zero that is sharp, or has little loss, is the plasmon at 14.30 eV.", "Up to 8 eV, the mean ε₂ of the transitions between bands has a local peak of 10 at 3.5 eV. For light polarised along a, the ε₂ of the transitions between bands is already over 1 at 0.3 eV, the lowest energy that is looked at, so no onset is given. A clear window, in which it stays under 1 just above the plasmon, is looked for only where the plasmon lies under 5 eV.", "At 633 nm, depending on the polarisation, it reflects 73% along a, 69% along b and 70% along c, a contrast of 5 points by the unrounded values.", "Between 0.5 and 5 eV, a small sphere of it in water absorbs with its most prominent peak at 2.43 eV, where its cross-section for each volume is 35 μm² per μm³ and ε is −1.6 + 5.4i for the polarisation that absorbs most. By 5 eV that cross-section has risen further, to 105. The sphere's plasmon needs ε₁ near −3.5 and a small ε₂.", "From 2.54 eV to 3.14 eV, ε₁ is negative for one polarisation and positive for another, and that is the widest of several such stretches. But to count as hyperbolic it has to be larger in size than ε₂ in both, and no such range is 0.05 eV wide. Within that stretch it comes nearest at 2.65 eV, where ε is 1.9 + 6.2i along a, −2.7 + 8.7i along b and −1.5 + 8.5i along c."]}, "run_times": {"this_property": ["r²SCAN single point with independent-particle optics (18 atoms, 192 k-points, 220 bands, k·p interpolation between the k-points): 88 s on 16 vCPUs (AMD EPYC)."]}}